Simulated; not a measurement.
{"formula": "Ti7O13", "space_group": "P-1", "property": "refractive index and optical absorption", "method": {"name": "r²SCAN+U by independent particles, moved to HSE06's gap, without excitons, local fields, phonons or spin–orbit coupling", "program": "dft", "known_error": "We have no test on magnets, and in our tests on 54 other crystals with direct gaps over 1.2 eV, it missed the refractive index measured below the gap by 3% on average."}, "notes": ["In a magnet one shift for all transitions is crude, and those within an ion's own shell, which colour many such crystals, are missing.", "HSE06 can hold up moments and open a false gap in a compound that is really a metal, as many with one d electron or a mixed valence are.", "The onsets share the error of HSE06's gap. In our tests on seven magnetic oxides of Ti or V, HSE06's gap was 0.9 to 2.2 eV wider than the measured one.", "Coordinates of k are in the reciprocal axes of the conventional cell.", "The remaining notes are on the crystal's structure and ground state.", "r²SCAN+U can choose the wrong magnetic order, or give one to a crystal that really has none.", "A U can give moments to a compound with one d electron that really has none, as it does the metal SrVO₃, and VO₂, whose ions really pair."], "caution": "The crystal's structure or ground state is in some doubt; see the notes after the results.", "values": {"refractive_index_at_long_wavelengths": 2.58, "electronic_permittivity": 6.64, "refractive_index_at_589_nm": 2.06, "refractive_index_at_589_nm_by_polarisation": {"at 49° from c": 1.64, "at 19° from b": 2.23, "at 42° from c": 2.46}, "birefringence_at_long_wavelengths": 0.466, "birefringence_at_589_nm": 0.827, "abbe_number": null, "onset_of_direct_absorption_at_1_per_μm_eV": 1.39, "onset_above_band_gap_eV": 0.19, "onset_of_direct_absorption_at_10_per_μm_eV": 1.64, "direct_absorption_at_589_nm_per_μm": 14, "efficiency_of_an_ideal_solar_cell_0.5_μm_thick_by_direct_absorption_percent": 26.6}, "structure": {"cell": {"a": 5.586, "b": 7.147, "c": 11.329, "alpha": 83.6, "beta": 89.4, "gamma": 71.47}, "sites": [["Ti", "1a", 0, 0, 0], ["Ti", "1c", 0, 0.5, 0], ["Ti", "2i", 0.2062, 0.2871, 0.5573], ["Ti", "2i", 0.2132, 0.7856, 0.5538], ["Ti", "2i", 0.2094, 0.4918, 0.2948], ["Ti", "2i", 0.2149, 0.9963, 0.292], ["Ti", "2i", 0.3902, 0.2595, 0.8536], ["Ti", "2i", 0.3901, 0.7607, 0.8574], ["O", "2i", 0.0406, 0.4186, 0.8274], ["O", "2i", 0.0467, 0.5775, 0.5909], ["O", "2i", 0.1184, 0.7256, 0.9443], ["O", "2i", 0.1319, 0.7357, 0.3773], ["O", "2i", 0.149, 0.8674, 0.7054], ["O", "2i", 0.2031, 0.0415, 0.4697], ["O", "2i", 0.2418, 0.9047, 0.1419], ["O", "2i", 0.291, 0.0273, 0.8944], ["O", "2i", 0.3153, 0.217, 0.2487], ["O", "2i", 0.3725, 0.3261, 0.011], ["O", "2i", 0.4373, 0.1845, 0.6858], ["O", "2i", 0.4528, 0.3464, 0.44], ["O", "2i", 0.5083, 0.4955, 0.7955]], "relaxed_in": "r²SCAN+U (U = 1.4 eV on Ti)", "starting_structure": "a measured one from the Crystallography Open Database"}, "ground_state": {"method": "r²SCAN+U", "program": "dft", "energy_above_hull_meV_per_atom": 1, "magnetic_order": "ferrimagnetic", "kind_of_order_is_decided_in_this_method": false}, "notes_on_the_results": {"notes": ["Every transition is moved up by 0.66 eV, which makes the least direct gap 1.35 eV, as in HSE06. The band gap in HSE06 is 1.19 eV, and without phonons nothing is absorbed between the two.", "The transition across r²SCAN+U's least direct gap, at the zone-boundary point k = (0.5, 0, 0), is forbidden or nearly so: its Kane energy 2|p|²/m is under 0.01 eV. The first transition at that point whose mean Kane energy is 1 eV or more lies 2.96 eV higher.", "Some polarisation reaches 1 per μm at 1.37 eV, and at 1.55 eV all of them do, a spread of 0.18 eV.", "Up to 8 eV, the mean ε₂, smoothed, has peaks of 5.7 at 1.8 eV and 7.5 at 5.4 eV.", "Light of 589 nm lies above the direct gap, so the index there is the real part of a complex one, which we haven't tested and which can change fast with the wavelength. The mean index doesn't rise from 656 nm to 486, where it is 2.49 and 2.20, so it has no Abbe number.", "Sunlight (AM1.5G) offers 40.3 mA/cm² above the band gap of 1.19 eV, of which a film 500 nm thick on a mirror, with no reflection at its front, absorbs 32.3. With only the radiative loss of a perfect absorber with that gap, a film's efficiency would be 26.6%.", "The remaining notes are on the crystal's structure and ground state.", "The magnetic order is undecided, since the lowest states are too close to rank with confidence."]}, "run_times": {"this_property": ["HSE06 single point with band energies (40 atoms, 18 k-points, bands at 5 k-points, spin-polarised): 17 min on 16 vCPUs (AMD EPYC).", "r²SCAN+U single point with independent-particle optics (40 atoms, 240 k-points, 171 empty bands, spin-polarised): 2.6 h on 32 vCPUs (AMD EPYC).", "r²SCAN+U single point with independent-particle optics (40 atoms, 240 k-points, 1 k-point for the optics, 119 empty bands, spin-polarised): 85 min on 16 vCPUs (Intel Xeon).", "Together these used 111 vCPU-hours."]}}